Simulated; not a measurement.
{"formula": "TlLuSe2", "space_group": "R-3m", "property": "electronic permittivity and Born charges", "method": {"name": "HSE06 perturbation theory, with the ions held, on the structure from r²SCAN+rVV10", "program": "dft", "known_error": "In our tests of HSE06 on 19 crystals without moments, the electronic permittivity was typically 2% from the measured one, and at worst 35% too low."}, "notes": ["Those differ slightly, which adds to the error of any difference between the runs, and can by itself fail a check.", "The indices and the reflectance, at normal incidence, hold well below the gap and above the vibrations, and the polarisability is by Clausius and Mossotti's relation. A single permittivity is a mean over directions, and the single index and the reflectance follow from the mean electronic permittivity. The principal indices are listed lowest first, and the birefringence is their spread.", "Tensors have x along a and y in the plane of a and b, and a Born tensor is that of the atom at its site's listed position, with a row for each direction of the field.", "The structure's stability wasn't tested in HSE06.", "The values leave out spin–orbit coupling.", "The remaining notes are on the crystal's structure and ground state.", "The gap in r²SCAN+rVV10 is typically 20 to 30% too narrow, by our tests.", "With spin–orbit coupling a gap in r²SCAN+rVV10 is usually too narrow, so it needn't be nearer the real one than the gap without."], "caution": "Some of these results are doubtful; see the notes after them.", "structure": {"cell": {"a": 4.051, "c": 23.132}, "sites": [["Tl", "3a", 0, 0, 0], ["Lu", "3b", 0, 0, 0.5], ["Se", "6c", 0, 0, 0.234]], "relaxed_in": "r²SCAN+rVV10", "starting_structure": "a calculated one from the Materials Project"}, "values": {"electronic_permittivity": 7.32, "refractive_index": 2.71, "principal_refractive_indices": [2.648, 2.648, 2.816], "birefringence": 0.168, "reflectance_below_the_gap": 0.212, "electronic_polarisability_Å3_per_formula_unit": 17.7, "electronic_permittivity_tensor": [[7.01, 0, 0], [0, 7.01, 0], [0, 0, 7.93]], "born_charges_e": [{"site": "Tl", "mean": 2.21, "tensor": [[1.68, 0, 0], [0, 1.68, 0], [0, 0, 3.27]]}, {"site": "Lu", "mean": 3.63, "tensor": [[4.09, 0, 0], [0, 4.09, 0], [0, 0, 2.73]]}, {"site": "Se", "mean": -2.92, "tensor": [[-2.88, 0, 0], [0, -2.88, 0], [0, 0, -3.0]]}]}, "ground_state": {"method": "r²SCAN+rVV10", "program": "dft", "energy_above_hull_meV_per_atom": 0, "magnetic_order": "none"}, "notes_on_the_results": {"notes": ["The field's first k-mesh was too coarse, so HSE06's response is from a finer one.", "Where the gap without exact exchange is narrow or closed, as it is here, HSE06's electronic permittivity can be far off."]}, "run_times": {"this_property": ["HSE06 single point (4 atoms, 49 k-points): 7 s on 16 vCPUs (AMD EPYC).", "HSE06 DFPT permittivity and Born charges with their ground state (4 atoms, 49 k-points): 3.3 min on 16 vCPUs (AMD EPYC).", "r²SCAN DFPT permittivity and Born charges with their ground state (4 atoms, 49 k-points): 75 s on 4 vCPUs (Intel Xeon).", "r²SCAN DFPT permittivity and Born charges with their ground state (4 atoms, 196 k-points, further k-points of its own for the field's response): 59 s on 4 vCPUs (AMD EPYC).", "HSE06 DFPT permittivity and Born charges with their ground state (4 atoms, 196 k-points, further k-points of its own for the field's response): 56 s on 32 vCPUs (Intel Xeon).", "Together these used 93 vCPU-minutes."]}}